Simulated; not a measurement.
{"material": "amorphous Al₆₃Sc₂₃Si₁₄ oxynitride with 50% N", "nominal_atomic_percent": {"Al": 27.93, "N": 27.84, "O": 27.84, "Sc": 10.2, "Si": 6.21}, "how_its_cells_were_made": "The learned potential PET-MAD-S 1.6 cooled 6 melts of about 97 atoms (starting temperature 3400 to 3800 K) at 74 to 84 K/ps, with its pressure corrected to DFT's, to 45% of their starting temperature, and then to 300 K in a few ps. VASP, in r²SCAN+rVV10 without spin, then relaxed each glass's atoms and volume at 0 K. Springs kept the hot anions from pairing. So fast a quench leaves more disorder than a real glass has, and the composition may really crystallise or unmix.", "cell": "Number 4 of 6. One cell's values scatter about the glass's.", "atoms_in_the_cell": {"Al": 27, "N": 27, "O": 27, "Sc": 10, "Si": 6}, "structure": {"method": "A learned potential's quench, last relaxed in r²SCAN+rVV10 by our DFT code.", "cubic_cell_side_angstrom": 10.417, "positions_angstrom": {"Al": [[0.97, 2.43, 9.48], [3.82, 9.99, 3.38], [0.06, 4.0, 5.53], [3.15, 5.85, 2.21], [1.92, 4.72, 7.66], [10.0, 9.26, 6.34], [7.99, 0.67, 2.01], [6.86, 6.44, 2.17], [9.71, 9.26, 3.1], [10.31, 6.92, 5.49], [2.27, 7.34, 7.34], [2.48, 5.25, 4.88], [1.21, 10.25, 4.42], [4.91, 7.23, 4.4], [9.42, 4.79, 8.67], [9.08, 0.56, 9.27], [3.6, 2.81, 0.53], [3.45, 5.82, 9.98], [6.68, 6.06, 9.33], [4.73, 5.95, 7.19], [8.18, 8.58, 0.52], [3.14, 2.41, 4.52], [7.11, 7.25, 6.24], [5.33, 4.67, 4.36], [7.11, 0.55, 7.12], [1.58, 9.96, 8.5], [5.31, 8.59, 8.35]], "N": [[1.78, 3.43, 5.21], [3.94, 5.75, 3.86], [10.02, 3.6, 9.9], [3.18, 4.54, 0.89], [7.25, 3.19, 0.52], [6.87, 7.51, 8.14], [5.47, 0.11, 3.9], [2.01, 6.19, 8.78], [8.09, 9.93, 3.51], [0.4, 0.92, 8.62], [4.87, 2.89, 4.59], [7.22, 2.12, 3.05], [0.21, 8.52, 4.56], [1.86, 2.15, 0.66], [8.98, 7.57, 6.58], [4.05, 7.82, 7.22], [9.22, 1.19, 0.66], [5.93, 5.95, 5.67], [2.85, 0.62, 4.64], [8.89, 9.11, 9.27], [6.35, 4.68, 2.75], [6.05, 7.82, 3.03], [3.44, 10.06, 1.61], [3.16, 7.17, 0.91], [5.02, 5.41, 9.0], [0.18, 0.48, 3.09], [9.82, 8.4, 1.48]], "O": [[8.46, 6.17, 2.8], [0.97, 8.64, 7.47], [3.69, 8.55, 4.46], [4.62, 9.1, 9.91], [2.09, 3.09, 8.28], [9.89, 5.44, 4.66], [4.72, 2.04, 9.72], [7.01, 9.99, 0.94], [0.08, 4.51, 7.24], [5.65, 10.13, 7.55], [9.15, 3.02, 5.06], [2.85, 0.19, 7.46], [9.56, 3.55, 2.08], [4.9, 2.33, 1.74], [8.57, 10.25, 6.54], [0.41, 5.87, 0.86], [7.63, 1.47, 8.55], [6.38, 8.65, 5.43], [7.18, 6.96, 0.45], [1.91, 9.18, 10.05], [9.44, 6.56, 9.01], [7.65, 4.71, 8.59], [6.93, 1.53, 5.67], [0.36, 0.46, 5.84], [1.58, 5.41, 3.09], [3.37, 5.0, 6.59], [1.54, 6.46, 5.92]], "Sc": [[8.41, 4.26, 3.55], [4.18, 9.74, 6.09], [1.1, 4.07, 1.37], [10.34, 6.62, 2.59], [6.38, 3.11, 9.1], [0.65, 7.35, 10.09], [0.91, 0.41, 1.23], [1.7, 1.67, 6.84], [5.18, 0.44, 0.55], [8.95, 1.08, 4.84]], "Si": [[8.97, 2.91, 0.64], [8.59, 7.79, 8.27], [6.59, 9.2, 3.85], [6.03, 1.67, 4.3], [6.33, 3.16, 1.96], [3.33, 8.77, 0.53]]}}, "density": {"method": "The volume that VASP's r²SCAN+rVV10 gave after the learned potential's quench.", "known_error": "It was 4% from the measured density (root mean square) in 45 oxide glasses and dense films.", "g_per_cm3": 3.17}, "thermal_conductivity": {"method": "Calculated by the harmonic theory of Allen and Feldman, in r²SCAN+rVV10 without spin, by our plane-wave PAW DFT code. That relaxed the cell's atoms again at its volume, to 0.003 eV/Å, and found its force constants by perturbation theory, at 500 eV and Γ. They were interpolated to 4×4×4 wavevectors, with the long-ranged forces of the Born charges. A mode's diffusivity sums its couplings to the others by the heat flux, and we gave that sum's delta function a Gaussian's standard deviation of 1.5 meV, which is four spacings of the lower half of the modes. The modes have Bose–Einstein statistics, and the structure is frozen at every temperature. Anharmonicity, the long free paths of sound waves, any electrons' heat and a film's interfaces are left out.", "known_error": "It usually reads low, and it failed its check on films. For about 55 bulk oxide glasses at room temperature, it gave a median 0.8 of the measured value, and 0.65 to 1.1 for eight in ten. About a quarter of those were measured as diffusivities, which we multiplied by our own heat capacities. For 19 oxide and nitride films the median was 0.8 too, but that range was 0.5 to 1.6, and it predicted the changes between one laboratory's films no better than assuming none. In–Zn and In–Ga–Zn oxides read 0.45 to 0.75, and no oxide of Hf or Zr could be checked. Other temperatures are nearly unchecked, and the cold values can be much lower still, as Si₃N₄'s was at 100 K.", "cautions": ["Some of these results are doubtful; see the notes after them."], "at_300_k_w_per_m_k": 1.31, "along_x_y_and_z_at_300_k_w_per_m_k": [1.29, 1.35, 1.28], "by_temperature_w_per_m_k": {"100 K": 0.501, "150 K": 0.796, "200 K": 1.02, "250 K": 1.19, "300 K": 1.31, "400 K": 1.46, "500 K": 1.55, "600 K": 1.6}, "notes_on_the_results": {"cautions": ["In this cell, halving or doubling the Gaussian changes the value at 100 K by 12%."]}}, "dielectric_response": {"method": "Perturbation theory in r²SCAN+rVV10 by our DFT code, on a shifted 2×2×2 mesh, with the ions' part from the harmonic modes at Γ. One soft mode can dominate that part in a cell.", "known_error": "These weren't themselves checked against measurements. In 356 oxide cells both constants were a median 2% above those of a method in VASP, whose static constant erred by about 25% against measured oxides. That one was 1.6 to 1.8 times too high for five of nine films with much La or Zr, and only 0.4 to 0.6 of the four highest measured constants, those of Nb₂O₅, SrTa₂O₆, LaLuO₃ and a bismuth borate.", "electronic_dielectric_constant": 3.96, "static_dielectric_constant": 11.2, "mean_born_charges_e": {"Al": 2.66, "N": -2.47, "O": -2.18, "Sc": 3.51, "Si": 3.07}}, "run_times": ["r²SCAN+rVV10 relaxation, perturbation theory with a field and Allen–Feldman sums in our DFT code (97 atoms): 344 s on 16 vCPUs (AMD EPYC)."]}